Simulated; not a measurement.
{"material": "amorphous Zr₆₇N₃₃", "nominal_atomic_percent": {"N": 33.0, "Zr": 67.0}, "how_its_cells_were_made": "The learned potential PET-MAD-S 1.6 cooled 6 melts of about 99 atoms (starting temperature 3500 to 3800 K) at 230 to 760 K/ps, with its pressure corrected to DFT's, to 45% of their starting temperature, and then to 300 K in a few ps. VASP, in r²SCAN at one k-point, without spin, then relaxed each glass's atoms and volume at 0 K. Springs keep nitrogen atoms from pairing while a cell is hot, so a real melt might lose that nitrogen as gas. So fast a quench leaves more disorder than a real glass has, and the composition may really crystallise or unmix.", "cell": "Number 3 of 3. One cell's values scatter about the glass's.", "atoms_in_the_cell": {"N": 32, "Zr": 65}, "structure": {"method": "A learned potential's quench, relaxed in r²SCAN by VASP.", "cubic_cell_side_angstrom": 11.744, "positions_angstrom": {"N": [[10.55, 9.95, 11.27], [3.25, 6.45, 8.42], [10.54, 1.29, 3.72], [9.42, 2.13, 0.69], [3.54, 10.01, 7.53], [8.14, 6.16, 4.29], [11.71, 9.95, 4.04], [1.81, 4.75, 6.54], [4.89, 0.69, 6.17], [7.71, 3.91, 2.3], [1.79, 4.21, 10.61], [9.06, 7.86, 9.98], [3.55, 4.72, 1.03], [5.5, 10.59, 0.71], [9.27, 10.08, 2.12], [1.01, 6.7, 0.12], [6.9, 4.48, 9.84], [2.33, 0.84, 10.67], [11.33, 8.42, 8.12], [5.32, 10.9, 3.8], [7.6, 10.35, 8.65], [1.45, 8.03, 6.0], [3.52, 6.97, 4.47], [8.9, 0.03, 6.1], [1.27, 2.41, 8.03], [5.12, 7.14, 10.26], [9.73, 2.4, 7.86], [7.03, 8.34, 2.18], [11.46, 5.19, 3.0], [5.5, 3.05, 0.06], [6.41, 4.73, 6.55], [1.75, 0.23, 6.39]], "Zr": [[5.52, 10.92, 7.87], [5.36, 8.57, 4.01], [7.66, 3.12, 11.69], [0.82, 0.18, 4.39], [5.52, 8.39, 0.4], [7.44, 4.08, 4.66], [8.19, 0.73, 8.11], [9.71, 9.89, 9.25], [8.06, 4.0, 7.99], [2.75, 3.18, 2.99], [8.56, 5.83, 10.62], [6.86, 11.03, 10.68], [5.48, 1.06, 0.99], [9.76, 6.93, 8.03], [7.13, 6.76, 6.09], [11.49, 0.81, 7.56], [0.61, 11.11, 10.62], [5.52, 3.8, 2.17], [11.33, 6.94, 1.78], [2.19, 8.5, 0.7], [3.71, 8.59, 9.33], [3.85, 10.42, 2.3], [11.38, 3.94, 7.41], [8.82, 8.56, 0.41], [10.13, 5.75, 4.78], [5.75, 2.36, 9.66], [6.8, 0.04, 5.12], [8.39, 1.9, 2.71], [7.25, 6.16, 2.22], [9.95, 2.31, 10.12], [11.59, 3.2, 3.83], [7.05, 10.51, 2.26], [5.39, 5.67, 8.44], [4.77, 1.53, 3.98], [3.71, 6.37, 2.37], [4.46, 5.05, 5.16], [11.32, 1.6, 1.5], [11.11, 8.63, 5.72], [11.67, 8.08, 10.43], [11.57, 5.16, 10.39], [8.17, 9.77, 6.55], [2.87, 6.15, 10.69], [11.5, 9.93, 1.76], [1.16, 6.71, 7.76], [9.69, 11.11, 4.03], [3.57, 10.92, 5.53], [2.75, 4.14, 8.43], [1.87, 8.76, 3.97], [3.65, 7.92, 6.48], [2.8, 0.76, 8.36], [5.53, 5.28, 11.39], [9.53, 2.01, 5.64], [6.98, 8.28, 9.3], [3.39, 2.93, 11.44], [1.46, 5.75, 4.7], [1.22, 9.87, 7.68], [9.33, 11.6, 0.36], [2.15, 0.65, 1.31], [9.84, 4.31, 1.5], [5.49, 2.6, 6.82], [2.12, 2.59, 5.94], [3.88, 11.13, 10.98], [0.88, 2.33, 10.18], [1.23, 4.61, 1.23], [8.73, 8.28, 3.63]]}}, "density": {"method": "The volume that VASP's r²SCAN gave after the learned potential's quench.", "known_error": "Against 31 measured amorphous metals it was 3% high on average, and its root-mean-square error in a change was 9%.", "g_per_cm3": 6.54}, "resistivity": {"method": "Calculated by the Kubo–Greenwood formula, in r²SCAN without spin, by our plane-wave PAW DFT code, at 500 eV on a shifted 3×3×3 mesh. The formula's delta function is broadened to a half-width of 0.1 eV at 1/e of its height. The conductivity is averaged over the axes. The structure is VASP's relaxed one, with no thermal motion, so the temperature enters only by the Fermi function. Spin–orbit coupling, localisation beyond the cell, and a real sample's impurities, voids and surfaces are left out.", "known_error": "It narrowly missed our bar on 93 measured amorphous metals with under 40% of Mn, Fe and Co. It was about 10% low on average, and the root-mean-square error of the logarithm was 26% (32% among films), against 53% for one constant. By a split made afterwards, the 71 that are based on transition metals give 21% against 28%, with 83% of clearly different pairs in the right order, where our bar is 85%. All ten that measure over 300 µΩ cm came out at 0.4 to 0.7 of that. Only one of the 93 held nitrogen, and none was a boride or phosphide of an early transition metal.", "at_300_k_microohm_cm": 244.0, "at_other_broadenings_microohm_cm": {"0.05 eV": 245.0, "0.2 eV": 243.0, "0.4 eV": 233.0}, "notes_on_the_results": {"cautions": ["The ten checked alloys that were calculated at over 200 µΩ cm came out at 0.5 to 1.4 of their measured values, and mostly too low."]}}, "density_of_states": {"method": "Our sums over the same levels, in r²SCAN without spin, by our plane-wave PAW DFT code, each broadened by exp(−x²/s²) with s = 0.15 eV, and counting both spins.", "known_error": "It wasn't checked against measurements. A measured Sommerfeld coefficient is larger than the bare one, by the electrons' coupling to vibrations and spins.", "at_the_fermi_level_per_ev_and_atom": 0.61}, "run_times": ["r²SCAN ground state and Kubo–Greenwood sums in our DFT code (97 atoms): 160 s on 16 vCPUs (AMD EPYC)."]}